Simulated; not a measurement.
{"material": "amorphous Ca₀.₆Y₀.₄O₁.₂ on GaN", "family": "amorphous insulators on GaN and silicon carbide", "design": {"channel": "GaN", "host": "Ca", "guest": "Y", "share": 0.4, "nitrogen": 0}, "what": "one periodic stack of amorphous Ca₀.₆Y₀.₄O₁.₂ and GaN(0001), with two interfaces", "formula": "Ca30Ga120Y20H18N120O69", "method": "Quenched from the melt with the learned potential PET-MAD, and partly relaxed in r²SCAN with the channel's inner planes held. The barriers use this stack's line-up, HSE06 edges for the channel, and dielectric-dependent PBE0 edges for the vibrating glass. The channel is two mirrored halves, whose backs are capped with hydrogen and face each other across a gap.", "check_against_measurements": {"summary": "Barriers for holes were compared with 18 photoemission values from three groups, mostly of simple oxides on GaN. A change of insulator within one group's values was 0.63 eV off, against 1.03 eV for predicting no change, but among the metal oxides alone it was hardly better than predicting no change. Barriers for electrons failed the same check (1.6 eV off, no better than no change), and oxynitrides, the interface's own dipole and the other properties are unchecked.", "properties": {"barrier for holes": {"bar": "missed, with an error in a change of 0.63 eV, where 0.5 was allowed and predicting no change gives 1.03", "least_change_taken_as_resolved": "0.65 eV"}}, "failed": {"barrier for electrons": "an error in a change of 1.63 eV, against a bar of 0.50 and 1.60 for predicting no change"}}, "known_limit": "Against 12 measured cases on GaN and SiC, ten of this method's conduction edges were within about 0.8 eV, as often high as low. MgO's was about 3 eV too low, and that of an oxide of Al and Ti 1.5 eV too high. So a change in the barrier for electrons between insulators was no better than predicting none.", "caveats": ["By our own rule, a cell is partly crystallised if its cations' strongest Bragg peak is over half a perfect crystal's. Glassy ones have 0.15 to 0.4 of it, and some lie between.", "The hybrid's gaps of these glasses can miss those of real films by about 2 eV either way. Silica's is 9.9 eV against a measured 8.9 (Afanas'ev and Stesmans, 2000), and MgO's barriers on GaN are 2.3 eV for holes and 0.1 for electrons, against a measured 1.2 and 2.8 (Supardan and colleagues, 2019)."], "caution": "Some of these results are doubtful; see the notes after them.", "quench_ps": 13.8, "partly_crystallised": false, "strongest_bragg_peak_of_the_cations": 0.492, "barriers_ev": {"electrons": 0.996, "holes": 1.036}, "r2scan_gap_at_one_k_point_ev": 1.878, "largest_force_left_ev_angstrom": 0.456, "structure_from_learned_potential": {"lattice_angstrom": [[9.567, 5.524, 0.0], [-9.567, 5.524, 0.0], [0.0, 0.0, 51.806]], "sites_fractional": [["Ga", 0.0056, 0.5091, 0.5419], ["Ga", 0.1653, 0.8277, 0.5422], ["Ga", 0.0166, 0.0066, 0.5424], ["Ga", 0.1614, 0.3361, 0.5435], ["Ga", 0.3434, 0.6741, 0.5412], ["Ga", 0.3382, 0.1672, 0.5428], ["Ga", 0.4939, 0.4885, 0.5415], ["Ga", 0.6679, 0.8403, 0.5414], ["Ga", 0.4998, 0.0067, 0.5408], ["Ga", 0.6823, 0.3404, 0.544], ["Ga", 0.8278, 0.6752, 0.5423], ["Ga", 0.835, 0.1667, 0.5329], ["N", 0.1736, 0.6676, 0.5287], ["N", 0.3292, 0.9978, 0.5291], ["N", 0.1744, 0.1764, 0.5298], ["N", 0.3309, 0.4992, 0.5299], ["N", 0.5055, 0.8429, 0.5284], ["N", 0.5096, 0.3304, 0.53], ["N", 0.658, 0.6666, 0.5296], ["N", 0.8427, 0.0019, 0.5296], ["N", 0.6704, 0.1719, 0.5283], ["N", 0.8386, 0.511, 0.53], ["N", 0.0005, 0.834, 0.5295], ["N", 0.9991, 0.3384, 0.5286], ["Ga", 0.1679, 0.6674, 0.4914], ["Ga", 0.3318, 0.9995, 0.4917], ["Ga", 0.1682, 0.1684, 0.4921], ["Ga", 0.333, 0.4998, 0.492], ["Ga", 0.5003, 0.8343, 0.4911], ["Ga", 0.5012, 0.3324, 0.4921], ["Ga", 0.6653, 0.6659, 0.4917], ["Ga", 0.8347, 0.9974, 0.4907], ["Ga", 0.6646, 0.1677, 0.4904], ["Ga", 0.8337, 0.5014, 0.4921], ["Ga", 0.0002, 0.8328, 0.4918], ["Ga", 0.003, 0.3368, 0.4905], ["N", 0.0, 0.5, 0.4791], ["N", 0.1667, 0.8333, 0.4791], ["N", 0.0, 0.0, 0.4791], ["N", 0.1667, 0.3333, 0.4791], ["N", 0.3333, 0.6667, 0.4791], ["N", 0.3333, 0.1667, 0.4791], ["N", 0.5, 0.5, 0.4791], ["N", 0.6667, 0.8333, 0.4791], ["N", 0.5, 0.0, 0.4791], ["N", 0.6667, 0.3333, 0.4791], ["N", 0.8333, 0.6667, 0.4791], ["N", 0.8333, 0.1667, 0.4791], ["Ga", 0.0, 0.5, 0.4413], ["Ga", 0.1667, 0.8333, 0.4413], ["Ga", 0.0, 0.0, 0.4413], ["Ga", 0.1667, 0.3333, 0.4413], ["Ga", 0.3333, 0.6667, 0.4413], ["Ga", 0.3333, 0.1667, 0.4413], ["Ga", 0.5, 0.5, 0.4413], ["Ga", 0.6667, 0.8333, 0.4413], ["Ga", 0.5, 0.0, 0.4413], ["Ga", 0.6667, 0.3333, 0.4413], ["Ga", 0.8333, 0.6667, 0.4413], ["Ga", 0.8333, 0.1667, 0.4413], ["N", 0.1667, 0.6667, 0.429], ["N", 0.3333, 1.0, 0.429], ["N", 0.1667, 0.1667, 0.429], ["N", 0.3333, 0.5, 0.429], ["N", 0.5, 0.8333, 0.429], ["N", 0.5, 0.3333, 0.429], ["N", 0.6667, 0.6667, 0.429], ["N", 0.8333, 1.0, 0.429], ["N", 0.6667, 0.1667, 0.429], ["N", 0.8333, 0.5, 0.429], ["N", 0.0, 0.8333, 0.429], ["N", 1.0, 0.3333, 0.429], ["Ga", 0.1667, 0.6667, 0.3912], ["Ga", 0.3333, 1.0, 0.3912], ["Ga", 0.1667, 0.1667, 0.3912], ["Ga", 0.3333, 0.5, 0.3912], ["Ga", 0.5, 0.8333, 0.3912], ["Ga", 0.5, 0.3333, 0.3912], ["Ga", 0.6667, 0.6667, 0.3912], ["Ga", 0.8333, 1.0, 0.3912], ["Ga", 0.6667, 0.1667, 0.3912], ["Ga", 0.8333, 0.5, 0.3912], ["Ga", 0.0, 0.8333, 0.3912], ["Ga", 1.0, 0.3333, 0.3912], ["N", 0.0, 0.5, 0.3788], ["N", 0.1667, 0.8333, 0.3788], ["N", 0.0, 0.0, 0.3788], ["N", 0.1667, 0.3333, 0.3788], ["N", 0.3333, 0.6667, 0.3788], ["N", 0.3333, 0.1667, 0.3788], ["N", 0.5, 0.5, 0.3788], ["N", 0.6667, 0.8333, 0.3788], ["N", 0.5, 0.0, 0.3788], ["N", 0.6667, 0.3333, 0.3788], ["N", 0.8333, 0.6667, 0.3788], ["N", 0.8333, 0.1667, 0.3788], ["Ga", 0.0, 0.5, 0.3411], ["Ga", 0.1667, 0.8333, 0.3411], ["Ga", 0.0, 0.0, 0.3411], ["Ga", 0.1667, 0.3333, 0.3411], ["Ga", 0.3333, 0.6667, 0.3411], ["Ga", 0.3333, 0.1667, 0.3411], ["Ga", 0.5, 0.5, 0.3411], ["Ga", 0.6667, 0.8333, 0.3411], ["Ga", 0.5, 0.0, 0.3411], ["Ga", 0.6667, 0.3333, 0.3411], ["Ga", 0.8333, 0.6667, 0.3411], ["Ga", 0.8333, 0.1667, 0.3411], ["N", 0.1667, 0.6667, 0.3287], ["N", 0.3333, 1.0, 0.3287], ["N", 0.1667, 0.1667, 0.3287], ["N", 0.3333, 0.5, 0.3287], ["N", 0.5, 0.8333, 0.3287], ["N", 0.5, 0.3333, 0.3287], ["N", 0.6667, 0.6667, 0.3287], ["N", 0.8333, 1.0, 0.3287], ["N", 0.6667, 0.1667, 0.3287], ["N", 0.8333, 0.5, 0.3287], ["N", 0.0, 0.8333, 0.3287], ["N", 1.0, 0.3333, 0.3287], ["H", 0.3333, 1.0, 0.309], ["H", 0.1667, 0.1667, 0.309], ["H", 0.3333, 0.5, 0.309], ["H", 0.5, 0.8333, 0.309], ["H", 0.6667, 0.6667, 0.309], ["H", 0.6667, 0.1667, 0.309], ["H", 0.8333, 0.5, 0.309], ["H", 0.0, 0.8333, 0.309], ["H", 1.0, 0.3333, 0.309], ["Ga", 0.9951, 0.508, 0.9984], ["Ga", 0.1774, 0.8358, 0.9978], ["Ga", 0.9916, 0.9841, 0.9979], ["Ga", 0.1679, 0.3311, 0.0063], ["Ga", 0.3266, 0.6508, 0.9977], ["Ga", 0.3302, 0.1712, 0.9982], ["Ga", 0.5155, 0.4986, 0.9985], ["Ga", 0.6645, 0.8346, 0.0062], ["Ga", 0.5024, 0.9966, 0.998], ["Ga", 0.6554, 0.3153, 0.9978], ["Ga", 0.8324, 0.6623, 0.0055], ["Ga", 0.8464, 0.1729, 0.9973], ["N", 0.1684, 0.6654, 0.0117], ["N", 0.3387, 0.0063, 0.0113], ["N", 0.1558, 0.1566, 0.0122], ["N", 0.342, 0.4938, 0.0121], ["N", 0.4918, 0.8226, 0.0121], ["N", 0.4993, 0.3287, 0.0125], ["N", 0.6703, 0.6708, 0.0139], ["N", 0.8346, 0.0005, 0.0118], ["N", 0.6738, 0.1604, 0.0116], ["N", 0.8212, 0.4897, 0.0125], ["N", 0.0041, 0.8267, 0.0124], ["N", 0.0048, 0.3423, 0.0121], ["Ga", 0.1668, 0.6668, 0.0492], ["Ga", 0.3345, 0.0013, 0.0491], ["Ga", 0.1662, 0.1638, 0.0504], ["Ga", 0.3364, 0.5015, 0.0503], ["Ga", 0.4968, 0.8324, 0.0503], ["Ga", 0.5001, 0.3322, 0.0496], ["Ga", 0.666, 0.6658, 0.0517], ["Ga", 0.8355, 0.0025, 0.0502], ["Ga", 0.6674, 0.1658, 0.0491], ["Ga", 0.8314, 0.4965, 0.0504], ["Ga", 0.0025, 0.8338, 0.0503], ["Ga", 0.9987, 0.3346, 0.0503], ["N", 0.0, 0.5, 0.0625], ["N", 0.1667, 0.8333, 0.0625], ["N", 0.0, 0.0, 0.0625], ["N", 0.1667, 0.3333, 0.0625], ["N", 0.3333, 0.6667, 0.0625], ["N", 0.3333, 0.1667, 0.0625], ["N", 0.5, 0.5, 0.0625], ["N", 0.6667, 0.8333, 0.0625], ["N", 0.5, 0.0, 0.0625], ["N", 0.6667, 0.3333, 0.0625], ["N", 0.8333, 0.6667, 0.0625], ["N", 0.8333, 0.1667, 0.0625], ["Ga", 0.0, 0.5, 0.1003], ["Ga", 0.1667, 0.8333, 0.1003], ["Ga", 0.0, 0.0, 0.1003], ["Ga", 0.1667, 0.3333, 0.1003], ["Ga", 0.3333, 0.6667, 0.1003], ["Ga", 0.3333, 0.1667, 0.1003], ["Ga", 0.5, 0.5, 0.1003], ["Ga", 0.6667, 0.8333, 0.1003], ["Ga", 0.5, 0.0, 0.1003], ["Ga", 0.6667, 0.3333, 0.1003], ["Ga", 0.8333, 0.6667, 0.1003], ["Ga", 0.8333, 0.1667, 0.1003], ["N", 0.1667, 0.6667, 0.1126], ["N", 0.3333, 1.0, 0.1126], ["N", 0.1667, 0.1667, 0.1126], ["N", 0.3333, 0.5, 0.1126], ["N", 0.5, 0.8333, 0.1126], ["N", 0.5, 0.3333, 0.1126], ["N", 0.6667, 0.6667, 0.1126], ["N", 0.8333, 1.0, 0.1126], ["N", 0.6667, 0.1667, 0.1126], ["N", 0.8333, 0.5, 0.1126], ["N", 0.0, 0.8333, 0.1126], ["N", 1.0, 0.3333, 0.1126], ["Ga", 0.1667, 0.6667, 0.1504], ["Ga", 0.3333, 1.0, 0.1504], ["Ga", 0.1667, 0.1667, 0.1504], ["Ga", 0.3333, 0.5, 0.1504], ["Ga", 0.5, 0.8333, 0.1504], ["Ga", 0.5, 0.3333, 0.1504], ["Ga", 0.6667, 0.6667, 0.1504], ["Ga", 0.8333, 1.0, 0.1504], ["Ga", 0.6667, 0.1667, 0.1504], ["Ga", 0.8333, 0.5, 0.1504], ["Ga", 0.0, 0.8333, 0.1504], ["Ga", 1.0, 0.3333, 0.1504], ["N", 0.0, 0.5, 0.1628], ["N", 0.1667, 0.8333, 0.1628], ["N", 0.0, 0.0, 0.1628], ["N", 0.1667, 0.3333, 0.1628], ["N", 0.3333, 0.6667, 0.1628], ["N", 0.3333, 0.1667, 0.1628], ["N", 0.5, 0.5, 0.1628], ["N", 0.6667, 0.8333, 0.1628], ["N", 0.5, 0.0, 0.1628], ["N", 0.6667, 0.3333, 0.1628], ["N", 0.8333, 0.6667, 0.1628], ["N", 0.8333, 0.1667, 0.1628], ["Ga", 0.0, 0.5, 0.2005], ["Ga", 0.1667, 0.8333, 0.2005], ["Ga", 0.0, 0.0, 0.2005], ["Ga", 0.1667, 0.3333, 0.2005], ["Ga", 0.3333, 0.6667, 0.2005], ["Ga", 0.3333, 0.1667, 0.2005], ["Ga", 0.5, 0.5, 0.2005], ["Ga", 0.6667, 0.8333, 0.2005], ["Ga", 0.5, 0.0, 0.2005], ["Ga", 0.6667, 0.3333, 0.2005], ["Ga", 0.8333, 0.6667, 0.2005], ["Ga", 0.8333, 0.1667, 0.2005], ["N", 0.1667, 0.6667, 0.2129], ["N", 0.3333, 1.0, 0.2129], ["N", 0.1667, 0.1667, 0.2129], ["N", 0.3333, 0.5, 0.2129], ["N", 0.5, 0.8333, 0.2129], ["N", 0.5, 0.3333, 0.2129], ["N", 0.6667, 0.6667, 0.2129], ["N", 0.8333, 1.0, 0.2129], ["N", 0.6667, 0.1667, 0.2129], ["N", 0.8333, 0.5, 0.2129], ["N", 0.0, 0.8333, 0.2129], ["N", 1.0, 0.3333, 0.2129], ["H", 0.3333, 1.0, 0.2326], ["H", 0.1667, 0.1667, 0.2326], ["H", 0.3333, 0.5, 0.2326], ["H", 0.5, 0.8333, 0.2326], ["H", 0.6667, 0.6667, 0.2326], ["H", 0.6667, 0.1667, 0.2326], ["H", 0.8333, 0.5, 0.2326], ["H", 0.0, 0.8333, 0.2326], ["H", 1.0, 0.3333, 0.2326], ["O", 0.1544, 0.7927, 0.5773], ["Y", 0.8687, 0.9125, 0.6014], ["O", 0.1717, 0.3346, 0.9232], ["O", 0.128, 0.708, 0.8642], ["O", 0.6399, 0.1068, 0.6261], ["O", 0.7108, 0.7537, 0.7306], ["Y", 0.4465, 0.2996, 0.7709], ["O", 0.0194, 0.5134, 0.5773], ["O", 0.8704, 0.2448, 0.6753], ["O", 0.363, 0.5769, 0.6212], ["O", 0.1935, 0.1289, 0.8579], ["O", 0.7017, 0.3864, 0.7333], ["O", 0.8155, 0.902, 0.6803], ["Ca", 0.2205, 0.9538, 0.8759], ["Y", 0.9494, 0.5582, 0.8888], ["Ca", 0.1006, 0.132, 0.9427], ["O", 0.9045, 0.1117, 0.6183], ["O", 0.5188, 0.0493, 0.5749], ["Ca", 0.9216, 0.8314, 0.7136], ["O", 0.5696, 0.5738, 0.6753], ["O", 0.849, 0.6426, 0.9118], ["Y", 0.0413, 0.4224, 0.939], ["O", 0.8984, 0.6515, 0.6785], ["O", 0.5119, 0.0321, 0.9111], ["Ca", 0.5452, 0.2377, 0.6027], ["Ca", 0.6953, 0.2154, 0.7649], ["Ca", 0.6091, 0.528, 0.7189], ["Y", 0.5635, 0.1977, 0.7125], ["Y", 0.5361, 0.9249, 0.6021], ["O", 0.7635, 0.4441, 0.8648], ["O", 0.285, 0.4169, 0.671], ["Ca", 0.7304, 0.4645, 0.9422], ["Ca", 0.1, 0.3575, 0.7865], ["O", 0.2828, 0.5701, 0.7943], ["Ca", 0.7968, 0.4063, 0.6602], ["O", 0.4646, 0.4496, 0.5766], ["O", 0.9866, 0.3776, 0.8206], ["Y", 0.2327, 0.727, 0.7087], ["O", 0.986, 0.4731, 0.6268], ["Ca", 0.2707, 0.2946, 0.5999], ["O", 0.446, 0.5636, 0.9018], ["Ca", 0.2589, 0.3639, 0.7149], ["O", 0.5891, 0.5302, 0.9663], ["Ca", 0.5404, 0.9541, 0.8606], ["O", 0.432, 0.4595, 0.7474], ["O", 0.3185, 0.8609, 0.6212], ["Y", 0.3796, 0.2126, 0.8339], ["Ca", 0.1092, 0.7774, 0.6585], ["O", 0.5133, 0.3222, 0.9126], ["Ca", 0.2366, 0.0532, 0.7207], ["O", 0.0868, 0.1391, 0.7227], ["Ca", 0.4356, 0.647, 0.7614], ["Y", 0.2101, 0.6407, 0.6028], ["O", 0.6828, 0.085, 0.7263], ["Ca", 0.9453, 0.5126, 0.7372], ["O", 0.3375, 0.1563, 0.578], ["O", 0.5811, 0.2494, 0.6712], ["O", 0.4361, 0.0769, 0.8555], ["O", 0.3006, 0.5971, 0.9637], ["Ca", 0.3375, 0.7914, 0.942], ["Y", 0.7675, 0.7065, 0.6561], ["O", 0.9244, 0.3223, 0.7591], ["O", 0.0987, 0.4778, 0.7125], ["Y", 0.2058, 0.9688, 0.6017], ["Ca", 0.6362, 0.2341, 0.886], ["O", 0.4255, 0.1288, 0.7467], ["Ca", 0.4444, 0.0193, 0.6567], ["O", 0.0717, 0.7537, 0.7292], ["O", 0.9567, 0.5267, 0.9649], ["O", 0.1115, 0.3225, 0.5782], ["O", 0.3859, 0.7024, 0.5765], ["Y", 0.635, 0.8782, 0.7105], ["Ca", 0.2936, 0.3099, 0.8869], ["O", 0.1963, 0.0199, 0.9175], ["O", 0.3064, 0.2936, 0.8005], ["Y", 0.5456, 0.6436, 0.5955], ["O", 0.5141, 0.968, 0.9641], ["Ca", 0.6238, 0.5266, 0.8857], ["O", 0.9063, 0.2023, 0.9633], ["O", 0.2065, 0.8555, 0.9633], ["O", 0.2731, 0.9323, 0.6877], ["O", 0.7939, 0.6893, 0.5775], ["Y", 0.4084, 0.1286, 0.9365], ["Ca", 0.169, 0.608, 0.8298], ["Y", 0.7731, 0.0484, 0.6547], ["O", 0.591, 0.2796, 0.7977], ["O", 0.7086, 0.5037, 0.6294], ["Ca", 0.025, 0.8095, 0.9388], ["O", 0.3092, 0.2132, 0.9646], ["Ca", 0.9283, 0.2193, 0.7201], ["O", 0.0493, 0.0068, 0.5774], ["Y", 0.2965, 0.61, 0.8848], ["Y", 0.8717, 0.5796, 0.6005], ["O", 0.7408, 0.3551, 0.5788], ["Y", 0.4221, 0.6508, 0.6608], ["Ca", 0.3961, 0.4699, 0.9416], ["O", 0.6698, 0.7952, 0.6274], ["O", 0.6757, 0.8665, 0.577], ["O", 0.3441, 0.1772, 0.6304], ["Ca", 0.6989, 0.1284, 0.9415], ["O", 0.9826, 0.8134, 0.624], ["O", 0.1517, 0.6155, 0.915], ["Ca", 0.9881, 0.2394, 0.8519], ["O", 0.5519, 0.8923, 0.6709], ["O", 0.8486, 0.3524, 0.9155], ["Ca", 0.3772, 0.5099, 0.8297], ["O", 0.4643, 0.4041, 0.854], ["Y", 0.9196, 0.2997, 0.5985], ["Ca", 0.7627, 0.3255, 0.8299], ["O", 0.2281, 0.6622, 0.6674], ["O", 0.421, 0.7392, 0.7239], ["O", 0.7519, 0.1498, 0.8558], ["O", 0.6207, 0.2618, 0.9637], ["O", 0.4032, 0.2759, 0.7037], ["O", 0.4096, 0.7206, 0.8499], ["Ca", 0.0893, 0.4273, 0.6684], ["O", 0.9642, 0.9361, 0.9642], ["Y", 0.4367, 0.3372, 0.664], ["O", 0.1949, 0.4318, 0.8605]]}, "structure_after_r2scan": {"lattice_angstrom": [[9.567, 5.524, 0.0], [-9.567, 5.524, 0.0], [0.0, 0.0, 51.806]], "sites_fractional": [["Ga", 0.0016, 0.5076, 0.5421], ["Ga", 0.1643, 0.8272, 0.542], ["Ga", 0.0129, 0.0047, 0.5433], ["Ga", 0.1567, 0.3346, 0.5431], ["Ga", 0.3394, 0.6721, 0.5413], ["Ga", 0.3355, 0.1642, 0.5427], ["Ga", 0.4903, 0.4868, 0.5418], ["Ga", 0.6631, 0.8353, 0.542], ["Ga", 0.4985, 0.0049, 0.5411], ["Ga", 0.6782, 0.3375, 0.5439], ["Ga", 0.826, 0.6729, 0.5423], ["Ga", 0.833, 0.165, 0.5333], ["N", 0.1703, 0.6656, 0.5287], ["N", 0.3287, 0.9965, 0.5289], ["N", 0.1711, 0.1741, 0.53], ["N", 0.3278, 0.4978, 0.5298], ["N", 0.5026, 0.8404, 0.5286], ["N", 0.5063, 0.329, 0.53], ["N", 0.6554, 0.6639, 0.5296], ["N", 0.8387, 0.9988, 0.5301], ["N", 0.6683, 0.17, 0.5283], ["N", 0.8351, 0.5085, 0.53], ["N", 0.9989, 0.8336, 0.5296], ["N", 0.9958, 0.3376, 0.5283], ["Ga", 0.1675, 0.667, 0.4915], ["Ga", 0.3319, 0.9993, 0.4917], ["Ga", 0.1678, 0.168, 0.4923], ["Ga", 0.3326, 0.4998, 0.4921], ["Ga", 0.5, 0.8341, 0.4914], ["Ga", 0.501, 0.3324, 0.4922], ["Ga", 0.6648, 0.6656, 0.4919], ["Ga", 0.8343, 0.997, 0.4911], ["Ga", 0.6643, 0.1675, 0.4906], ["Ga", 0.8333, 0.5013, 0.4922], ["Ga", 1.0, 0.8329, 0.492], ["Ga", 0.0024, 0.3367, 0.4906], ["N", 0.0, 0.5, 0.4791], ["N", 0.1667, 0.8333, 0.4791], ["N", 0.0, 0.0, 0.4791], ["N", 0.1667, 0.3333, 0.4791], ["N", 0.3333, 0.6667, 0.4791], ["N", 0.3333, 0.1667, 0.4791], ["N", 0.5, 0.5, 0.4791], ["N", 0.6667, 0.8333, 0.4791], ["N", 0.5, 0.0, 0.4791], ["N", 0.6667, 0.3333, 0.4791], ["N", 0.8333, 0.6667, 0.4791], ["N", 0.8333, 0.1667, 0.4791], ["Ga", 0.0, 0.5, 0.4413], ["Ga", 0.1667, 0.8333, 0.4413], ["Ga", 0.0, 0.0, 0.4413], ["Ga", 0.1667, 0.3333, 0.4413], ["Ga", 0.3333, 0.6667, 0.4413], ["Ga", 0.3333, 0.1667, 0.4413], ["Ga", 0.5, 0.5, 0.4413], ["Ga", 0.6667, 0.8333, 0.4413], ["Ga", 0.5, 0.0, 0.4413], ["Ga", 0.6667, 0.3333, 0.4413], ["Ga", 0.8333, 0.6667, 0.4413], ["Ga", 0.8333, 0.1667, 0.4413], ["N", 0.1667, 0.6667, 0.429], ["N", 0.3333, 1.0, 0.429], ["N", 0.1667, 0.1667, 0.429], ["N", 0.3333, 0.5, 0.429], ["N", 0.5, 0.8333, 0.429], ["N", 0.5, 0.3333, 0.429], ["N", 0.6667, 0.6667, 0.429], ["N", 0.8333, 1.0, 0.429], ["N", 0.6667, 0.1667, 0.429], ["N", 0.8333, 0.5, 0.429], ["N", 0.0, 0.8333, 0.429], ["N", 1.0, 0.3333, 0.429], ["Ga", 0.1667, 0.6667, 0.3912], ["Ga", 0.3333, 1.0, 0.3912], ["Ga", 0.1667, 0.1667, 0.3912], ["Ga", 0.3333, 0.5, 0.3912], ["Ga", 0.5, 0.8333, 0.3912], ["Ga", 0.5, 0.3333, 0.3912], ["Ga", 0.6667, 0.6667, 0.3912], ["Ga", 0.8333, 1.0, 0.3912], ["Ga", 0.6667, 0.1667, 0.3912], ["Ga", 0.8333, 0.5, 0.3912], ["Ga", 0.0, 0.8333, 0.3912], ["Ga", 1.0, 0.3333, 0.3912], ["N", 0.0, 0.5, 0.3788], ["N", 0.1667, 0.8333, 0.3788], ["N", 0.0, 0.0, 0.3788], ["N", 0.1667, 0.3333, 0.3788], ["N", 0.3333, 0.6667, 0.3788], ["N", 0.3333, 0.1667, 0.3788], ["N", 0.5, 0.5, 0.3788], ["N", 0.6667, 0.8333, 0.3788], ["N", 0.5, 0.0, 0.3788], ["N", 0.6667, 0.3333, 0.3788], ["N", 0.8333, 0.6667, 0.3788], ["N", 0.8333, 0.1667, 0.3788], ["Ga", 0.0, 0.5, 0.3411], ["Ga", 0.1667, 0.8333, 0.3411], ["Ga", 0.0, 0.0, 0.3411], ["Ga", 0.1667, 0.3333, 0.3411], ["Ga", 0.3333, 0.6667, 0.3411], ["Ga", 0.3333, 0.1667, 0.3411], ["Ga", 0.5, 0.5, 0.3411], ["Ga", 0.6667, 0.8333, 0.3411], ["Ga", 0.5, 0.0, 0.3411], ["Ga", 0.6667, 0.3333, 0.3411], ["Ga", 0.8333, 0.6667, 0.3411], ["Ga", 0.8333, 0.1667, 0.3411], ["N", 0.1667, 0.6667, 0.3287], ["N", 0.3333, 1.0, 0.3287], ["N", 0.1667, 0.1667, 0.3287], ["N", 0.3333, 0.5, 0.3287], ["N", 0.5, 0.8333, 0.3287], ["N", 0.5, 0.3333, 0.3287], ["N", 0.6667, 0.6667, 0.3287], ["N", 0.8333, 1.0, 0.3287], ["N", 0.6667, 0.1667, 0.3287], ["N", 0.8333, 0.5, 0.3287], ["N", 0.0, 0.8333, 0.3287], ["N", 1.0, 0.3333, 0.3287], ["H", 0.3333, 1.0, 0.309], ["H", 0.1667, 0.1667, 0.309], ["H", 0.3333, 0.5, 0.309], ["H", 0.5, 0.8333, 0.309], ["H", 0.6667, 0.6667, 0.309], ["H", 0.6667, 0.1667, 0.309], ["H", 0.8333, 0.5, 0.309], ["H", 0.0, 0.8333, 0.309], ["H", 1.0, 0.3333, 0.309], ["Ga", 0.993, 0.5108, 0.9986], ["Ga", 0.1822, 0.8405, 0.9977], ["Ga", 0.9909, 0.9847, 0.9983], ["Ga", 0.1668, 0.3314, 0.0056], ["Ga", 0.3242, 0.6525, 0.9983], ["Ga", 0.3298, 0.1746, 0.9984], ["Ga", 0.5146, 0.503, 0.9984], ["Ga", 0.6562, 0.846, 0.0005], ["Ga", 0.509, 0.996, 0.9992], ["Ga", 0.6534, 0.3171, 0.9984], ["Ga", 0.8309, 0.6675, 0.0049], ["Ga", 0.8491, 0.1757, 0.9975], ["N", 0.1663, 0.6675, 0.0117], ["N", 0.3443, 0.0111, 0.011], ["N", 0.1552, 0.1574, 0.0126], ["N", 0.3399, 0.4948, 0.0119], ["N", 0.4847, 0.8202, 0.0139], ["N", 0.4988, 0.3327, 0.0126], ["N", 0.6696, 0.6812, 0.0122], ["N", 0.8326, 0.0016, 0.0112], ["N", 0.6762, 0.165, 0.0119], ["N", 0.8191, 0.4934, 0.0124], ["N", 0.0065, 0.8284, 0.0123], ["N", 0.0053, 0.3457, 0.0123], ["Ga", 0.167, 0.6674, 0.0492], ["Ga", 0.3356, 0.002, 0.0489], ["Ga", 0.1657, 0.164, 0.0503], ["Ga", 0.336, 0.5015, 0.05], ["Ga", 0.4976, 0.8316, 0.0506], ["Ga", 0.5, 0.333, 0.0496], ["Ga", 0.6658, 0.6686, 0.0503], ["Ga", 0.8334, 0.0007, 0.0494], ["Ga", 0.668, 0.1665, 0.0493], ["Ga", 0.831, 0.4974, 0.0501], ["Ga", 0.0029, 0.8338, 0.0501], ["Ga", 0.9989, 0.3349, 0.0502], ["N", 0.0, 0.5, 0.0625], ["N", 0.1667, 0.8333, 0.0625], ["N", 0.0, 0.0, 0.0625], ["N", 0.1667, 0.3333, 0.0625], ["N", 0.3333, 0.6667, 0.0625], ["N", 0.3333, 0.1667, 0.0625], ["N", 0.5, 0.5, 0.0625], ["N", 0.6667, 0.8333, 0.0625], ["N", 0.5, 0.0, 0.0625], ["N", 0.6667, 0.3333, 0.0625], ["N", 0.8333, 0.6667, 0.0625], ["N", 0.8333, 0.1667, 0.0625], ["Ga", 0.0, 0.5, 0.1003], ["Ga", 0.1667, 0.8333, 0.1003], ["Ga", 0.0, 0.0, 0.1003], ["Ga", 0.1667, 0.3333, 0.1003], ["Ga", 0.3333, 0.6667, 0.1003], ["Ga", 0.3333, 0.1667, 0.1003], ["Ga", 0.5, 0.5, 0.1003], ["Ga", 0.6667, 0.8333, 0.1003], ["Ga", 0.5, 0.0, 0.1003], ["Ga", 0.6667, 0.3333, 0.1003], ["Ga", 0.8333, 0.6667, 0.1003], ["Ga", 0.8333, 0.1667, 0.1003], ["N", 0.1667, 0.6667, 0.1126], ["N", 0.3333, 1.0, 0.1126], ["N", 0.1667, 0.1667, 0.1126], ["N", 0.3333, 0.5, 0.1126], ["N", 0.5, 0.8333, 0.1126], ["N", 0.5, 0.3333, 0.1126], ["N", 0.6667, 0.6667, 0.1126], ["N", 0.8333, 1.0, 0.1126], ["N", 0.6667, 0.1667, 0.1126], ["N", 0.8333, 0.5, 0.1126], ["N", 0.0, 0.8333, 0.1126], ["N", 1.0, 0.3333, 0.1126], ["Ga", 0.1667, 0.6667, 0.1504], ["Ga", 0.3333, 1.0, 0.1504], ["Ga", 0.1667, 0.1667, 0.1504], ["Ga", 0.3333, 0.5, 0.1504], ["Ga", 0.5, 0.8333, 0.1504], ["Ga", 0.5, 0.3333, 0.1504], ["Ga", 0.6667, 0.6667, 0.1504], ["Ga", 0.8333, 1.0, 0.1504], ["Ga", 0.6667, 0.1667, 0.1504], ["Ga", 0.8333, 0.5, 0.1504], ["Ga", 0.0, 0.8333, 0.1504], ["Ga", 1.0, 0.3333, 0.1504], ["N", 0.0, 0.5, 0.1628], ["N", 0.1667, 0.8333, 0.1628], ["N", 0.0, 0.0, 0.1628], ["N", 0.1667, 0.3333, 0.1628], ["N", 0.3333, 0.6667, 0.1628], ["N", 0.3333, 0.1667, 0.1628], ["N", 0.5, 0.5, 0.1628], ["N", 0.6667, 0.8333, 0.1628], ["N", 0.5, 0.0, 0.1628], ["N", 0.6667, 0.3333, 0.1628], ["N", 0.8333, 0.6667, 0.1628], ["N", 0.8333, 0.1667, 0.1628], ["Ga", 0.0, 0.5, 0.2005], ["Ga", 0.1667, 0.8333, 0.2005], ["Ga", 0.0, 0.0, 0.2005], ["Ga", 0.1667, 0.3333, 0.2005], ["Ga", 0.3333, 0.6667, 0.2005], ["Ga", 0.3333, 0.1667, 0.2005], ["Ga", 0.5, 0.5, 0.2005], ["Ga", 0.6667, 0.8333, 0.2005], ["Ga", 0.5, 0.0, 0.2005], ["Ga", 0.6667, 0.3333, 0.2005], ["Ga", 0.8333, 0.6667, 0.2005], ["Ga", 0.8333, 0.1667, 0.2005], ["N", 0.1667, 0.6667, 0.2129], ["N", 0.3333, 1.0, 0.2129], ["N", 0.1667, 0.1667, 0.2129], ["N", 0.3333, 0.5, 0.2129], ["N", 0.5, 0.8333, 0.2129], ["N", 0.5, 0.3333, 0.2129], ["N", 0.6667, 0.6667, 0.2129], ["N", 0.8333, 1.0, 0.2129], ["N", 0.6667, 0.1667, 0.2129], ["N", 0.8333, 0.5, 0.2129], ["N", 0.0, 0.8333, 0.2129], ["N", 1.0, 0.3333, 0.2129], ["H", 0.3333, 1.0, 0.2326], ["H", 0.1667, 0.1667, 0.2326], ["H", 0.3333, 0.5, 0.2326], ["H", 0.5, 0.8333, 0.2326], ["H", 0.6667, 0.6667, 0.2326], ["H", 0.6667, 0.1667, 0.2326], ["H", 0.8333, 0.5, 0.2326], ["H", 0.0, 0.8333, 0.2326], ["H", 1.0, 0.3333, 0.2326], ["O", 0.1567, 0.7941, 0.5767], ["Y", 0.8532, 0.8942, 0.6016], ["O", 0.1689, 0.343, 0.9241], ["O", 0.1143, 0.7263, 0.8642], ["O", 0.618, 0.1053, 0.6283], ["O", 0.6472, 0.7474, 0.7344], ["Y", 0.4192, 0.3017, 0.7707], ["O", 0.0082, 0.5102, 0.5776], ["O", 0.8361, 0.2175, 0.676], ["O", 0.3432, 0.573, 0.6223], ["O", 0.1837, 0.1497, 0.8578], ["O", 0.631, 0.3727, 0.7357], ["O", 0.7783, 0.8708, 0.6819], ["Ca", 0.202, 0.9699, 0.8756], ["Y", 0.9426, 0.5676, 0.8891], ["Ca", 0.0881, 0.1363, 0.9434], ["O", 0.8689, 0.0902, 0.617], ["O", 0.5212, 0.0468, 0.5752], ["Ca", 0.8721, 0.8598, 0.7204], ["O", 0.5271, 0.5463, 0.6753], ["O", 0.8493, 0.6506, 0.9132], ["Y", 0.0452, 0.4381, 0.9386], ["O", 0.8566, 0.5925, 0.6743], ["O", 0.5067, 0.0426, 0.9184], ["Ca", 0.5303, 0.2346, 0.6029], ["Ca", 0.6503, 0.2099, 0.7654], ["Ca", 0.5599, 0.5236, 0.7189], ["Y", 0.4988, 0.1782, 0.7136], ["Y", 0.5303, 0.9239, 0.6034], ["O", 0.7508, 0.4501, 0.8661], ["O", 0.239, 0.4011, 0.6726], ["Ca", 0.7252, 0.4703, 0.9424], ["Ca", 0.0615, 0.3886, 0.7839], ["O", 0.2588, 0.5842, 0.7929], ["Ca", 0.7449, 0.3595, 0.6571], ["O", 0.4506, 0.4428, 0.5765], ["O", 0.9712, 0.4027, 0.8204], ["Y", 0.1862, 0.7103, 0.7097], ["O", 0.9534, 0.4477, 0.6267], ["Ca", 0.2493, 0.2748, 0.5975], ["O", 0.4367, 0.5849, 0.9015], ["Ca", 0.2026, 0.3293, 0.7155], ["O", 0.5817, 0.5299, 0.9657], ["Ca", 0.526, 0.9723, 0.8491], ["O", 0.3791, 0.4437, 0.7455], ["O", 0.3107, 0.857, 0.6209], ["Y", 0.3744, 0.2338, 0.8347], ["Ca", 0.0683, 0.7602, 0.6607], ["O", 0.5118, 0.3395, 0.9126], ["Ca", 0.1804, 0.0163, 0.7232], ["O", 0.0162, 0.1028, 0.7251], ["Ca", 0.4099, 0.6442, 0.76], ["Y", 0.1987, 0.6404, 0.6022], ["O", 0.633, 0.0794, 0.7266], ["Ca", 0.88, 0.5066, 0.7322], ["O", 0.3297, 0.146, 0.5776], ["O", 0.5324, 0.2325, 0.6728], ["O", 0.426, 0.0936, 0.8577], ["O", 0.3032, 0.6082, 0.9638], ["Ca", 0.3742, 0.8175, 0.9428], ["Y", 0.7292, 0.6721, 0.6576], ["O", 0.8744, 0.3309, 0.758], ["O", 0.0461, 0.4675, 0.7126], ["Y", 0.1919, 0.9596, 0.6025], ["Ca", 0.632, 0.2369, 0.887], ["O", 0.3701, 0.1135, 0.7493], ["Ca", 0.4173, 0.0006, 0.6577], ["O", 0.0185, 0.7546, 0.7269], ["O", 0.9571, 0.5358, 0.9651], ["O", 0.0952, 0.313, 0.5773], ["O", 0.3736, 0.6942, 0.5768], ["Y", 0.585, 0.8744, 0.711], ["Ca", 0.2768, 0.3319, 0.8863], ["O", 0.1882, 0.0296, 0.9174], ["O", 0.304, 0.3173, 0.8021], ["Y", 0.5245, 0.6313, 0.5972], ["O", 0.5735, 0.9466, 0.9697], ["Ca", 0.6128, 0.5349, 0.8858], ["O", 0.9162, 0.2129, 0.9636], ["O", 0.2341, 0.8732, 0.9635], ["O", 0.2546, 0.9233, 0.6908], ["O", 0.7934, 0.6847, 0.5772], ["Y", 0.3988, 0.1476, 0.9356], ["Ca", 0.1562, 0.6301, 0.8296], ["Y", 0.7507, 0.0235, 0.655], ["O", 0.5604, 0.2765, 0.799], ["O", 0.6702, 0.4807, 0.6267], ["Ca", 0.0406, 0.8139, 0.939], ["O", 0.3011, 0.2204, 0.9654], ["Ca", 0.8784, 0.2145, 0.7206], ["O", 0.0403, 0.0057, 0.5785], ["Y", 0.2936, 0.6382, 0.8838], ["Y", 0.8518, 0.5639, 0.6017], ["O", 0.7291, 0.3463, 0.5789], ["Y", 0.3818, 0.6315, 0.6625], ["Ca", 0.3935, 0.484, 0.9411], ["O", 0.6618, 0.7819, 0.628], ["O", 0.6615, 0.8508, 0.5776], ["O", 0.3082, 0.161, 0.6298], ["Ca", 0.7035, 0.1396, 0.9433], ["O", 0.9694, 0.7955, 0.6238], ["O", 0.1486, 0.6303, 0.9146], ["Ca", 0.9759, 0.2608, 0.8507], ["O", 0.5253, 0.8757, 0.67], ["O", 0.8473, 0.3606, 0.9155], ["Ca", 0.3539, 0.5179, 0.8283], ["O", 0.4527, 0.4264, 0.854], ["Y", 0.9021, 0.2887, 0.5978], ["Ca", 0.7479, 0.3458, 0.8294], ["O", 0.1951, 0.6535, 0.6685], ["O", 0.3768, 0.7311, 0.7235], ["O", 0.7379, 0.1633, 0.8528], ["O", 0.6118, 0.2583, 0.9643], ["O", 0.3323, 0.236, 0.7034], ["O", 0.3923, 0.7381, 0.8468], ["Ca", 0.0459, 0.4186, 0.6688], ["O", 0.9704, 0.9347, 0.9647], ["Y", 0.3818, 0.3091, 0.6646], ["O", 0.18, 0.453, 0.8611]]}, "definitions": "The barrier for holes is the channel's valence edge less the insulator's, and that for electrons is the insulator's conduction edge less the channel's. By our own rule, the glass's valence edge passes over one filled level for every 20 anions, which in oxides usually puts it 0.2 to 0.7 eV under the highest, and with nitrogen can put it further. Its conduction edge passes over up to as many empty levels that are spread over fewer than ten atoms.", "notes_on_the_results": {"caveats": ["Half or more of this design's stacks partly crystallised, so its mean barriers aren't those of a wholly amorphous insulator."]}, "run_times": ["r²SCAN and HSE06 on the channel's crystal (4 atoms): 11 s on 16 vCPUs (Intel Xeon).", "melt, quench and vibrations of the glass with PET-MAD, 6 runs (110 atoms): 2,236 to 2,325 s each on 4 vCPUs (AMD EPYC).", "r²SCAN relaxation of the glass in the DFT code, 6 runs (110 atoms): 191 to 569 s each on 16 vCPUs (Intel Xeon).", "levels of the glass in the DFT code, once with HSE06 and twice with dielectric-dependent PBE0, 6 runs (110 atoms): 421 to 804 s each on 16 vCPUs (Intel Xeon).", "melt and quench of the insulator on the channel with PET-MAD, 10 runs (287 atoms): 636 to 1,698 s each on 16 vCPUs (AMD EPYC, Intel Xeon).", "r²SCAN relaxation of the stack in the DFT code, 10 runs (377 atoms): 643 to 1,570 s each on 16 vCPUs (Intel Xeon)."]}